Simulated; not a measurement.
{"formula": "Mo2S3", "space_group": "P2_1/m", "property": "lattice thermal conductivity", "of": {"temperature_K": 300}, "method": {"name": "harmonic phonons by finite displacements in r²SCAN", "program": "Our DFT code for the forces and phonopy 4.13 for the interpolation, with our own scripts for the force constants and sums", "known_error": "In our tests of r²SCAN, 11 of 136 crystals with a measured structure had an imaginary mode, and in 7 crystals whose lowest mode was at 20i to 73i cm⁻¹, VASP's lay within 9 cm⁻¹ of it."}, "notes": ["The electrons are smeared by 0.15 eV, which weakens any anomaly that comes from the Fermi surface.", "The k-points can move a metal's low modes far: in our tests a denser mesh raised one by half in one metal, and made a large imaginary one real in another.", "The spectrum is that of this magnetic state, and weak moments that the real metal lacks could hide an instability.", "Wavevectors q are in the reciprocal axes of the conventional cell."], "caution": "Some of these results are doubtful; see the notes after them.", "structure": {"cell": {"a": 6.138, "b": 3.208, "c": 8.693, "beta": 102.66}, "sites": [["Mo", "2e", 0.1072, 0.25, 0.1233], ["Mo", "2e", 0.3147, 0.25, 0.511], ["S", "2e", 0.5043, 0.25, 0.3043], ["S", "2e", 0.7266, 0.25, 0.0142], ["S", "2e", 0.9706, 0.25, 0.6578]], "relaxed_in": "r²SCAN", "starting_structure": "a measured one from the Crystallography Open Database"}, "values": {"conductivity_W_per_m_K": null}, "ground_state": {"method": "r²SCAN", "program": "our DFT code", "energy_above_hull_meV_per_atom": 63, "magnetic_order": "ferromagnetic", "kind_of_order_is_decided_in_this_method": false}, "notes_on_the_results": {"notes": ["No conductivity was calculated, since the Boltzmann equation needs every phonon to be real.", "The imaginary modes weren't calculated again with more k-points, although too few can make one where the bands are steep.", "There are imaginary modes at 4 of the 12 wavevectors that were calculated. The lowest calculated mode is 136i cm⁻¹ at q = (1/2, 1/2, 0). It has 89% of its kinetic energy on Mo and 11% on S, and moves the atoms mostly along b. Mo moves furthest. So in r²SCAN the crystal would distort at 0 K, but that functional can invent such a mode in a magnetic metal. In our test it gave a stable ferromagnet (hcp Co) a mode of about 250i cm⁻¹ in two codes, where PBEsol has a real one at 266 cm⁻¹.", "The remaining notes are on the crystal's structure and ground state.", "The magnetic order is undecided, since the lowest states are too close to rank with confidence. DFT often gives a metal weak moments that the real one lacks, so this one's may not be real."]}, "run_times": {"this_property": ["Our DFT code, r²SCAN single point, 115 runs (spin-polarised): from 19 s (10 atoms, 384 k-points) to 13 min (40 atoms, 96 k-points) on 16 vCPUs, summing to 4.9 h.", "phonopy, phonon spectrum and thermal properties from given force constants (10 atoms): 2 s on 4 vCPUs (AMD EPYC).", "phonopy, phonon density of states from given force constants (10 atoms): 2 s on 4 vCPUs (AMD EPYC).", "Together these used 78 vCPU-hours."]}}